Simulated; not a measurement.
{"formula": "Ru2VGa", "space_group": "Fm-3m", "property": "orbital make-up of the electronic states", "method": {"name": "r²SCAN, with Löwdin's projections of the states", "program": "our DFT code", "known_error": "In our tests on 61 crystals, our DFT code and VASP agreed within 0.05 eV on a centre and 1 point on a share nine times in ten, but another choice of orbitals often changes a share by 10 to 60% of itself, and typically moves a centre by 0.1 eV, or by 0.3 for an early metal's d and 0.7 for a metal's p."}, "notes": ["Our DFT code projects the states on free atoms' orbitals, made orthogonal by Löwdin's method, and our own script averages over energy, so counts and shares are approximate.", "A shell's centre is the mean energy of the middle 80% of its filled states, over all its element's atoms, and its marks are the means around their 10% and 90% points. Its count includes its share of the bonds, so a formally empty shell has one too.", "Energies are from the Fermi level, and states are counted down to −12 eV, or −17 for V 3d, Ga 4s and Ga 4p. A shell may have gaps between its marks, so its centre is a mean and needn't be a level. Weight in a distant band can pull a mark far out, and the centre too.", "Densities of states are of both spins, and are converged to about 5%, except beside narrow peaks and in dips. Those at the Fermi level are averaged over about 0.1 eV, so beside a steep edge they take in its tail.", "The rest of the states lies in shells that aren't named, such as most elements' outer s, or in no orbital, as between the atoms. Most metals' empty p shells aren't projected on, so their neighbours' counts and shares take in part of that weight."], "structure": {"cell": {"a": 5.973}, "sites": [["Ru", "8c", 0.25, 0.25, 0.25], ["V", "4a", 0, 0, 0], ["Ga", "4b", 0.5, 0.5, 0.5]], "relaxed_in": "r²SCAN", "starting_structure": "a calculated one from the Materials Cloud three-dimensional crystals database, as copied in the data set Massive Atomic Diversity"}, "values": {"filled_shells": {"Ru 4d": {"electrons_per_atom": 7.4, "centre_eV": -2.98, "lower_mark_eV": -5.1, "upper_mark_eV": -1.1}, "V 3d": {"electrons_per_atom": 3.7, "centre_eV": -2.95, "lower_mark_eV": -5.0, "upper_mark_eV": -1.4}, "Ga 4s": {"electrons_per_atom": 1.1, "centre_eV": -7.81, "lower_mark_eV": -9.2, "upper_mark_eV": -2.4}, "Ga 4p": {"electrons_per_atom": 2.3, "centre_eV": -4.09, "lower_mark_eV": -6.0, "upper_mark_eV": -1.5}}, "states_at_the_fermi_level_per_eV_per_atom": 0.13, "mean_states_per_eV_per_atom_in_ranges_from_the_fermi_level": {"−1.5 to 0 eV": 0.57, "−0.3 to 0 eV": 0.11, "0 to 0.3 eV": 0.17, "0 to 1.5 eV": 1.36}, "shares_at_the_fermi_level_percent": {"V 3d": 61, "Ru 4d": 32, "Ga 4p": 4, "the rest": 3}, "states_at_the_fermi_level_per_eV_per_atom_of_its_element": {"Ru 4d": 0.085, "V 3d": 0.33, "Ga 4s": 0.001, "Ga 4p": 0.019}}, "ground_state": {"method": "r²SCAN", "program": "our DFT code", "energy_above_hull_meV_per_atom": 0, "magnetic_order": "none"}, "notes_on_the_results": {"notes": ["Within 1.5 eV of the Fermi level the density of states, per eV and atom and averaged over about 0.1 eV, is highest (2.87) at +1.15 eV. It stays above half of that from +0.63 to +1.33 eV. Within 1.5 eV of the Fermi level it is lowest (0.10) at −0.25 eV."]}, "run_times": {"this_property": ["Our DFT code, r²SCAN single point with density of states (4 atoms, 10×10×10 k-mesh, 19×19×19 k-mesh for the density of states): 11 s on 4 vCPUs (Intel Xeon)."]}}